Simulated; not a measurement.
{"formula": "BaSn2O3", "space_group": "Imma", "property": "Seebeck coefficient against doping and temperature", "of": {"carriers": "electrons"}, "method": {"name": "Boltzmann equation at a constant relaxation time, on r²SCAN's bands with spin–orbit coupling", "program": "The DFT code and BoltzTraP2 26.3.1", "known_error": "In our tests on 18 doped crystals with gaps under 1 eV in r²SCAN, it missed 76 measured coefficients by 24 μV/K in the median, and nine in ten by under 100."}, "notes": ["BoltzTraP2 interpolated the bands from 292 k-points that symmetry leaves distinct, and misses further points near the edges by about 1 meV.", "Each mass is that of one parabolic band with as many electrons and the same conductivity or Seebeck coefficient. Those are of the electrons alone, and count the undoped crystal's own among them.", "While one sign of carrier conducts, the coefficient depends on how the relaxation time changes with energy, and not on its length. The second set of values has scattering in proportion to the density of states, which in doped crystals missed measurements by more, nearly always falling short, and sometimes had the wrong sign.", "The highest power factor is sought among the dopings of 10¹⁷ to 10²¹ per cm³ that give the coefficient the carriers' own sign, and leave the Fermi level within 0.5 eV of the gap.", "Doping only moves the Fermi level in the static crystal's bands, which is crude at 10²¹ per cm³. Phonon drag and polarons are left out, and whether the crystal can be so doped or so heated isn't calculated."], "caution": "Some of these results are doubtful; see the notes after them.", "structure": {"cell": {"a": 6.203, "b": 8.119, "c": 10.253}, "sites": [["Ba", "4e", 0, 0.25, 0.0459], ["Sn", "8h", 0, 0.0013, 0.6543], ["O", "4e", 0, 0.25, 0.3143], ["O", "8f", 0.2789, 0, 0]], "relaxed_in": "r²SCAN", "starting_structure": "a calculated one from the Open Quantum Materials Database"}, "values": {"net_doping_per_cm3": [1e+18, 1e+19, 1e+20, 1e+21], "seebeck_coefficient_microvolt_per_K": {"300 K": [-456, -262, -98, -24], "600 K": [-548, -351, -168, -46], "900 K": [-520, -405, -216, -66]}, "seebeck_coefficient_with_scattering_by_density_of_states_microvolt_per_K": {"300 K": [-405, -214, -61, -12], "600 K": [-493, -297, -117, -26], "900 K": [-487, -348, -160, -40]}, "seebeck_coefficient_by_axis_microvolt_per_K": {"a": {"300 K": [-454, -260, -96, -26], "600 K": [-546, -349, -166, -50], "900 K": [-555, -404, -215, -69]}, "b": {"300 K": [-481, -285, -114, -31], "600 K": [-565, -369, -180, -66], "900 K": [276, -397, -230, -115]}, "c": {"300 K": [-460, -265, -101, -20], "600 K": [-552, -356, -172, -37], "900 K": [-577, -407, -217, -51]}}, "conductivity_over_relaxation_time_1e18_per_ohm_m_s": {"300 K": [0.083, 0.82, 7.3, 48], "600 K": [0.073, 0.72, 6.7, 47], "900 K": [0.074, 0.65, 6.2, 45]}, "conductivity_over_relaxation_time_by_axis_1e18_per_ohm_m_s": {"a": {"300 K": [0.18, 1.8, 16, 100], "600 K": [0.15, 1.5, 14, 98], "900 K": [0.15, 1.4, 13, 95]}, "b": {"300 K": [0.0039, 0.04, 0.44, 2.8], "600 K": [0.0042, 0.042, 0.42, 3.1], "900 K": [0.011, 0.041, 0.4, 3.3]}, "c": {"300 K": [0.065, 0.65, 6.0, 42], "600 K": [0.06, 0.59, 5.6, 39], "900 K": [0.059, 0.54, 5.2, 36]}}, "undoped_seebeck_coefficient_microvolt_per_K": {"600 K": -152, "900 K": -104}, "undoped_seebeck_coefficient_with_scattering_by_density_of_states_microvolt_per_K": {"600 K": -283, "900 K": -197}, "undoped_seebeck_coefficient_by_axis_microvolt_per_K": {"a": {"600 K": -437, "900 K": -318}, "b": {"600 K": 915, "900 K": 671}, "c": {"600 K": -632, "900 K": -480}}, "undoped_conductivity_over_relaxation_time_1e18_per_ohm_m_s": {"600 K": 0.00095, "900 K": 0.034}, "undoped_conductivity_over_relaxation_time_by_axis_1e18_per_ohm_m_s": {"a": {"600 K": 0.0016, "900 K": 0.057}, "b": {"600 K": 0.00068, "900 K": 0.025}, "c": {"600 K": 0.00055, "900 K": 0.02}}, "undoped_carriers_of_each_sign_per_cm3": {"600 K": 7700000000000000.0, "900 K": 3e+17}, "fermi_level_above_the_conduction_band_bottom_eV": {"300 K": [-0.07, -0.01, 0.09, 0.37], "600 K": [-0.21, -0.08, 0.06, 0.37], "900 K": [-0.35, -0.18, 0.02, 0.36]}, "conductivity_mass_in_electron_masses": {"300 K": [0.34, 0.35, 0.38, 0.59], "600 K": [0.39, 0.39, 0.42, 0.6], "900 K": [0.43, 0.44, 0.46, 0.63]}, "seebeck_mass_in_electron_masses": {"300 K": [0.75, 0.75, 0.75, 0.81], "600 K": [0.76, 0.76, 0.78, 0.78], "900 K": [0.78, 0.78, 0.79, 0.75]}, "highest_power_factor_over_relaxation_time_1e10_W_per_m_K2_s": {"300 K": 7.6, "600 K": 19, "900 K": 32}, "doping_at_that_power_factor_per_cm3": {"300 K": 5e+19, "600 K": 1e+20, "900 K": 2e+20}, "seebeck_coefficient_at_that_power_factor_microvolt_per_K": {"300 K": -145, "600 K": -142, "900 K": -152}, "gap_of_these_bands_eV": 0.93}, "ground_state": {"method": "r²SCAN", "program": "dft", "energy_above_hull_meV_per_atom": 98, "magnetic_order": "none"}, "notes_on_the_results": {"notes": ["The undoped crystal's own electrons and holes change the coefficient by 10 μV/K or more up to 10¹⁸ per cm³ at 900 K, and the second set's often at heavier doping and lower temperature too. Those values hang on the gap, and on giving electrons and holes the same relaxation time. r²SCAN usually makes a gap too narrow. HSE06 gives these bands a gap of 1.28 eV.", "The bands have a gap of 0.93 eV, against a gap of 0.93 eV without spin–orbit coupling.", "Within 0.3 eV of their bottom, the conduction bands have minima at Γ (one valley).", "The undoped values hang on the gap, and the coefficient above all on the assumption that electrons and holes have the same relaxation time. At 600 K they hold only for a perfect crystal, since a real one's defects can outnumber so few carriers. At 300 K the gap is too wide for the sums to give them.", "The values without an axis are for grains of all orientations side by side. It can conduct under 5% as well along b as it does at best, so the coefficient there is of little use, and a few carriers of the other sign can set it.", "The remaining notes are on the crystal's structure and ground state.", "Another structure of this formula, one from OQMD in space group C2/c, lies 15 meV per atom below the crystal.", "At its size, the gap in r²SCAN is typically 20 to 40% too narrow, by our tests, and can be under half the real one."]}, "run_times": {"this_property": ["r²SCAN+SOC single point with band energies, 4 runs (12 atoms, 75 k-points): from 14 s (bands at 4 k-points) to 87 s (bands at 183 k-points) on 16 vCPUs (Intel Xeon), summing to 2.8 min.", "BoltzTraP2, band interpolation and Boltzmann transport (12 atoms, 5 bands, 292 irreducible k-points): 8 s on 4 vCPUs (AMD EPYC).", "BoltzTraP2, band interpolation and search for valleys (12 atoms, 5 bands, 292 irreducible k-points): 6 s on 4 vCPUs (AMD EPYC).", "Together these used 46 vCPU-minutes."]}}